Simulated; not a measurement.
{"material": "Pm-3m YbIn(100) on Fm-3m ThN(100)", "family": "joints between two conductors", "design": {"substrate": "ThN", "film": "YbIn", "fit": 1}, "method": "One abrupt interface between two stoichiometric slabs in vacuum, at 0 K, with the film strained to the substrate. Indices are on the axes of each space group's standard setting. Each crystal was relaxed beforehand in r²SCAN+rVV10 in VASP. The learned potential PET-MAD ranked its faces and endings, and with D3 chose the arrangement, and but for magnetic metals and some other magnets set the film's thinning and inner displacements and each slab's far face, which DFT holds as they are. r²SCAN+rVV10 in our DFT code (PAW, 480 eV, dipole correction) relaxed up to 6 Å on each side of the interface, and the same atoms of each slab alone, for up to three pairs of endings. The values are those of the pair with the highest work of separation less the cost of its two cuts, which is the potential's less what the bare slabs gain in DFT.", "check_against_measurements": {"summary": "The works were compared with published values for 30 pairs. The 6 pairs of solid elements, whose values rest on estimated surface energies, were 0.27 J/m² off (root mean square), but the 24 of a metal on a carbide, nitride or boride, mostly measured as liquid drops and then raised by 28% (the median by which the solid metals' calculated surface energies exceed their liquids' measured surface tensions), were 1.3 J/m² too high on average, and their differences hardly beat predicting none (1.15 against 1.26 J/m²). The work functions of 41 faces, nearly all of elements, were 0.31 eV off, and 0.11 eV too low on average. Works between other compounds, and the distance, are unchecked. About a fifth of the library was added after this comparison: most of its magnets, ordered alloys and semimetals, every crystal of over 24 atoms, and those with Pr, Nd or a noble gas.", "properties": {"work of separation": {"bar": "missed, with an error in a change of 1.18 J/m², against a bar of 0.45 and 1.44 for predicting no change", "least_change_taken_as_resolved": "1.45 J/m²"}, "contact potential": {"bar": "missed, with an error in a change of 0.41 eV, against a bar of 0.30 and 0.82 for predicting no change", "least_change_taken_as_resolved": "0.45 eV"}}}, "warnings": ["Nothing tests how far the two crystals would react in time, or whether this interface could be grown. Other faces, endings or oxygen contents can give very different values."], "substrate": {"formula": "ThN", "space_group": "Fm-3m", "lattice_lengths_A": [5.16, 5.16, 5.16], "face": "(100)", "cells_in_the_ending": 1, "outer_planes_before_relaxing": "ThN, ThN at 2.6 Å", "on_the_relaxed_bare_face": "each element's outermost atom lies at a depth of 0.0 Å for Th and 0.0 Å for N", "bare_work_function_eV": 2.52}, "film": {"formula": "YbIn", "space_group": "Pm-3m", "lattice_lengths_A": [3.741, 3.741, 3.741], "face": "(100)", "cells_in_the_ending": 1, "outer_planes_before_relaxing": "Yb, In at 1.9 Å", "on_the_relaxed_bare_face": "each element's outermost atom lies at a depth of 0.0 Å for Yb and 1.8 Å for In", "note": "The lattice lengths are the unstrained crystal's, and the bare levels the strained film's.", "bare_work_function_eV": 3.03}, "fit": "1 cell of YbIn(100) on 1 of ThN(100), with [001] along [011], in 13.3 Å² and 18 atoms; the film is strained by −2.5% and −2.5% in the plane and +3.9% along its normal", "values": {"work_of_separation_J_per_m2": 2.16, "shortest_distance_across_A": 2.37, "contact_potential_eV": 0.51}, "standard_errors": {}, "definitions": {"work_of_separation_J_per_m2": "The energy to part the interface into two relaxed slabs, with the film still strained.", "shortest_distance_across_A": "The shortest distance between an atom of the substrate and one of the film.", "contact_potential_eV": "The film's work function less the substrate's, on the bare faces that join."}, "search": ["the learned potential PET-MAD, with D3's dispersion, relaxed 32 placings of 2 pairs of endings, and has a work of separation of 1.49 J/m² for this one", "ThN ends, before relaxing and in one cell of its face, in ThN, ThN at 2.6 Å", "YbIn ends, before relaxing and in one cell of its face, in Yb, In at 1.9 Å", "the potential has no spin, and was given Ca in place of Yb"], "other_endings": ["in the same DFT with YbIn ending in In, Yb at 1.9 Å, which ranks 0.09 J/m² behind: contact potential +1.54 eV and work of separation 2.10 J/m², with a bare work function of 4.06 eV for YbIn and In–N nearest across (its joined cell's furthest atom, of N, moved 0.19 Å)"], "bonding": "shortest distance across 2.37 Å (Yb–N, the film's atom first); contacts within 1.17 times their covalent radii and 0.7 Å of both atoms' shortest: Yb–N 7.5 per nm² at 2.37 Å", "structure": {"cell_A": [[3.649, 0.0, 0.0], [0.0, 3.649, 0.0], [0.0, 0.0, 40.32]], "symbols": "Th N Th N Th N Th N Th N In Yb In Yb In Yb In Yb", "substrate_atoms": 10, "positions_from_the_learned_potential_A": [[0.0, 3.65, 6.85], [1.83, 1.83, 6.92], [1.83, 1.82, 9.37], [0.0, 0.0, 9.23], [0.0, 0.0, 11.87], [1.82, 1.82, 11.87], [1.82, 1.82, 14.37], [0.0, 0.0, 14.44], [0.0, 3.65, 16.88], [1.83, 1.83, 16.96], [0.01, 0.0, 33.47], [1.84, 1.83, 31.48], [0.01, 0.0, 29.5], [1.83, 1.83, 27.44], [0.01, 0.0, 25.49], [1.83, 1.82, 23.43], [0.01, 3.65, 21.33], [1.84, 1.82, 19.45]], "relaxed_positions_A": [[0.0, 3.65, 6.85], [1.83, 1.83, 6.92], [1.83, 1.82, 9.37], [0.0, 0.0, 9.23], [0.0, 0.0, 11.87], [1.82, 1.82, 11.87], [1.83, 1.82, 14.44], [0.0, 0.0, 14.43], [0.0, 3.65, 16.94], [1.83, 1.83, 17.04], [0.01, 0.0, 33.1], [1.83, 1.83, 31.11], [0.01, 0.0, 29.13], [1.83, 1.83, 27.07], [0.01, 0.0, 25.13], [1.83, 1.83, 23.22], [0.0, 3.65, 21.22], [1.83, 1.83, 19.41]], "largest_force_eV_per_A": 0.034}, "run_times": ["structure search with the learned potential PET-MAD and D3 (18 atoms): 69 s on 16 vCPUs (AMD EPYC).", "r²SCAN+rVV10 relaxation of a slab in our DFT code, 5 runs (8 to 18 atoms): 68 to 233 s each on 16 vCPUs (AMD EPYC).", "r²SCAN+rVV10 single point of a slab in our DFT code, 5 runs (8 to 18 atoms): 24 to 175 s each on 16 vCPUs (AMD EPYC)."]}